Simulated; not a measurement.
{"formula": "CaLaCoNbO6", "space_group": "Pc", "property": "lattice thermal conductivity", "of": {"temperature_K": 300}, "method": {"name": "the phonons' Boltzmann equation with three-phonon, four-phonon and isotope scattering but none by spins, and wave-like tunnelling between branches, on forces from r²SCAN+U", "program": "The DFT code, phono3py 4.13 and FourPhonon 1.3, with our own scripts for the force constants", "known_error": "In our test of r²SCAN near 300 K on 44 crystals that are bonded in three dimensions, it lay typically 13% above single crystals' measured values and 50% above polycrystals', and one in ten was off by a factor of 2. None of those was a metal or a magnet, or held hydrogen."}, "notes": ["The crystal is taken as perfectly ordered, and any mixing of its elements on one kind of site, as in a solid solution, would usually lower the conductivity, and greatly if their masses differ widely.", "The conductivity is a mean over directions, for the perfect lattice as it is at 0 K, whether or not that survives to this temperature.", "The force constants were fitted to the forces in 70 randomly displaced supercells, with Born charges found by perturbation theory with PBEsol+U, on the crystal as relaxed in that, with a U of 3.32 eV on Co.", "The forces are those of the antiferromagnetic state that was calculated, at 0 K. Heat that the spins carry is left out, and so is their scattering of phonons. That scattering would lower the lattice's part, above all where the spins are disordered. In our test at 300 K, MnF₂, MnO and MnTe, and NiO and Fe₂O₃ with a U, came out at 0.7 to 1.4 times their measured conductivities, but Cr₂O₃ at 3.4 times.", "The strongest bonds set the cubic forces' share, which says little of a loosely held atom.", "The carriers' medians are weighted by the heat that each mode carries, and that of the free path needn't be the product of the other two. These medians follow whichever modes still carry the heat, so more scattering can raise them.", "Branches are counted from the lowest at each wavevector.", "The phonons' mesh has 315 wavevectors, and a listed mode's share of the heat is that of all its equivalent wavevectors together. The modes nearest Γ also stand for the longer waves that the mesh misses, so their shares, and those of the lowest frequencies, depend on the mesh.", "Tunnelling between branches is in the conductivity, and is left out of the shares of the heat and of the medians.", "The heat capacity and the diffusivity too are the vibrations' alone.", "Wavevectors q are in the reciprocal axes of the conventional cell.", "The remaining notes are on the crystal's structure and ground state.", "In our tests on oxides, the gap in r²SCAN with a U missed measured ones by 0.5 eV on average, and was about as often too wide as too narrow.", "r²SCAN+U can choose the wrong magnetic order, or give one to a crystal that really has none."], "structure": {"cell": {"a": 5.535, "b": 5.682, "c": 9.631, "beta": 124.93}, "sites": [["Ca", "2a", 0, 0.1965, 0], ["La", "2a", 0.4733, 0.2961, 0.4967], ["Co", "2a", 0.2339, 0.2513, 0.7484], ["Nb", "2a", 0.7329, 0.2464, 0.2465], ["O", "2a", 0.0649, 0.0468, 0.2926], ["O", "2a", 0.3978, 0.4435, 0.2018], ["O", "2a", 0.4852, 0.0361, 0.6982], ["O", "2a", 0.5884, 0.2768, 0.0056], ["O", "2a", 0.8895, 0.2168, 0.4907], ["O", "2a", 0.9784, 0.4652, 0.8007]], "relaxed_in": "r²SCAN+U (U = 2.3 eV on Co)", "starting_structure": "a calculated one from the Materials Project"}, "values": {"conductivity_W_per_m_K": 2.9, "conductivity_by_axis_W_per_m_K": {"a": 3.1, "b": 2.6, "c": 3.0}, "isotopically_pure_conductivity_W_per_m_K": 2.9, "conductivity_in_100_nm_grains_W_per_m_K": 2.2, "conductivity_by_axis_within_one_100_nm_grain_W_per_m_K": {"a": 2.2, "b": 2.0, "c": 2.2}, "frequency_below_which_heat_is_carried_in_100_nm_grains_cm-1": {"50%": 61, "90%": 244}, "percent_of_heat_by_the_lowest_three_branches_in_100_nm_grains": 67, "lattice_thermal_diffusivity_mm2_per_s": 1.1, "isochoric_heat_capacity_MJ_per_m3_K": 2.69, "heat_carriers": {"median_free_path_nm": 35, "median_speed_km_per_s": 3.2, "median_lifetime_ps": 10, "percent_of_heat_capacity_that_carries_half_the_heat": 0.33}, "frequency_below_which_heat_is_carried_cm-1": {"50%": 53, "90%": 192}, "percent_of_heat_by_frequency_cm-1": {"0 to 50": 36, "50 to 100": 46, "100 to 150": 3, "150 to 200": 5, "200 to 250": 3, "250 to 300": 1, "300 to 350": 1, "over 350": 4}, "percent_of_heat_by_branch": {"1": 23, "2": 29, "3": 25, "4": 2, "5": 3, "6": 1, "7 to 60": 16}, "modes_that_carry_the_most_heat": [{"branch": 3, "at": "q = (1/9, 0, −1/5)", "equivalent_wavevectors": 2, "frequency_cm-1": 50, "speed_km_per_s": 6.3, "lifetime_ps": 20, "percent_of_heat": 5.8}, {"branch": 3, "at": "q = (1/9, 0, 0)", "equivalent_wavevectors": 2, "frequency_cm-1": 54, "speed_km_per_s": 6.3, "lifetime_ps": 17, "percent_of_heat": 5.1}, {"branch": 2, "at": "q = (0, 1/7, 0)", "equivalent_wavevectors": 2, "frequency_cm-1": 32, "speed_km_per_s": 3.7, "lifetime_ps": 32, "percent_of_heat": 3.8}, {"branch": 3, "at": "q = (0, 1/7, 0)", "equivalent_wavevectors": 2, "frequency_cm-1": 52, "speed_km_per_s": 5.5, "lifetime_ps": 12, "percent_of_heat": 3.3}, {"branch": 1, "at": "q = (0, 0, 1/5)", "equivalent_wavevectors": 2, "frequency_cm-1": 29, "speed_km_per_s": 3.3, "lifetime_ps": 36, "percent_of_heat": 3.1}, {"branch": 3, "at": "q = (0, 0, 1/5)", "equivalent_wavevectors": 2, "frequency_cm-1": 53, "speed_km_per_s": 6.0, "lifetime_ps": 11, "percent_of_heat": 3.0}, {"branch": 3, "at": "q = (1/9, 1/7, −1/5)", "equivalent_wavevectors": 4, "frequency_cm-1": 71, "speed_km_per_s": 5.5, "lifetime_ps": 7.0, "percent_of_heat": 2.9}, {"branch": 2, "at": "q = (1/9, 0, −1/5)", "equivalent_wavevectors": 2, "frequency_cm-1": 25, "speed_km_per_s": 3.2, "lifetime_ps": 36, "percent_of_heat": 2.8}], "heat_capacity_weighted_anharmonic_linewidth_percent_of_frequency": 3.0, "cubic_forces_at_classical_thermal_displacements_percent_of_harmonic": 15, "four_phonon_percent_of_heat_carrying_phonons_scattering": 6, "tunnelling_percent_of_conductivity": 18}, "ground_state": {"method": "r²SCAN+U", "program": "dft", "energy_above_hull_meV_per_atom": 0, "magnetic_order": "antiferromagnetic"}, "notes_on_the_results": {"notes": ["The conductivity would be 6% higher without four-phonon scattering, and unchanged in the relaxation-time approximation.", "Our own correction for the longest sound waves, which phono3py's mesh samples poorly, gives 18% of the conductivity.", "The grains' walls are taken to scatter every phonon. The conductivity in grains includes 0.53 W/(m K) of tunnelling, which was calculated again with the walls' scattering added to the modes' widths. The values by axis within one grain include tunnelling.", "Tunnelling isn't calculated again for the mean values without four-phonon scattering and with one isotope of each element, but is held at 0.53 W/(m K).", "By the fitted force constants, the lowest optical mode at Γ is 83 cm⁻¹, moving the atoms mostly along a, with 59% of its kinetic energy on La and 25% on Nb; and the lowest mode of the waves that double the cell, at q = (0, 0, 1/2), is 65 cm⁻¹, moving the atoms mostly along a, with 44% of its kinetic energy on La, 22% on Nb and 18% on O. A mode can be low because its atoms are heavy, so these shares needn't show which atom is held most loosely.", "A separate calculation of its harmonic spectrum, by frozen waves, found no imaginary mode at its own wavevectors."]}, "run_times": {"this_property": ["Drawing of randomly displaced supercells: 4 s on 4 vCPUs (AMD EPYC).", "r²SCAN+U single point, 48 runs (spin-polarised): from 86 s (120 atoms, 3 k-points) to 31 min (160 atoms, 4 k-points) on 16 vCPUs, summing to 5.8 h.", "r²SCAN+U single point, 14 runs (spin-polarised): from 6 s (120 atoms, 4 k-points) to 17 s (160 atoms, 4 k-points) on one H100 GPU, summing to 2.3 min.", "r²SCAN+U single point, 12 runs (spin-polarised): from 3.1 min (120 atoms, 4 k-points) to 16 min (120 atoms, 3 k-points) on 4 vCPUs, summing to 95 min.", "PBEsol+U single point, 2 runs (40 atoms, spin-polarised): 70 s (16 k-points) and 2.2 min (80 k-points) on 4 vCPUs (Intel Xeon).", "PBEsol+U single point (40 atoms, 16 k-points, spin-polarised): 9 s on 16 vCPUs (AMD EPYC).", "PBEsol+U search for the lowest filling of the orbitals (40 atoms, 9 k-points, spin-polarised, light settings): 21 min on 4 vCPUs (AMD EPYC 7R43).", "PBEsol+U relaxation (40 atoms, 16 k-points, spin-polarised, 6 steps): 6 s on one H100 GPU.", "PBEsol+U single point with band energies (40 atoms, 80 k-points, bands at 62 k-points, spin-polarised): 7 s on one H100 GPU.", "PBEsol+U single point with band energies (40 atoms, 80 k-points, bands at 44 k-points, spin-polarised): 3.0 min on 16 vCPUs (Intel Xeon).", "PBEsol+U DFPT permittivity and Born charges with their ground state (40 atoms, 32 k-points, 128-point k-mesh for the field's response in a reduced basis, spin-polarised): 13 min on 32 vCPUs (Intel Xeon).", "phono3py and FourPhonon, phonon Boltzmann transport with three-phonon scattering and randomly sampled four-phonon processes, after a fit of force constants to given forces (20 atoms, 315 three-phonon q-points): 12 min on 16 vCPUs (Intel Xeon).", "Together these used 112 vCPU-hours and 2.5 min of an H100."]}}